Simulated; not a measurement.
{"formula": "CsAlP2Se7", "space_group": "C2", "property": "orbital make-up of the electronic states", "method": {"name": "r²SCAN+rVV10, with Löwdin's projections of the states", "program": "our DFT code", "known_error": "In our tests on 61 crystals, our DFT code and VASP agreed within 0.05 eV on a centre and 1 point on a share nine times in ten, but another choice of orbitals often changes a share by 10 to 60% of itself, and typically moves a centre by 0.1 eV, or by 0.3 for an early metal's d and 0.7 for a metal's p."}, "notes": ["Our DFT code projects the states on free atoms' orbitals, made orthogonal by Löwdin's method, and our own script averages over energy, so counts and shares are approximate.", "A shell's centre is the mean energy of the middle 80% of its filled states, over all its element's atoms, and its marks are the means around their 10% and 90% points. Its count includes its share of the bonds, so a formally empty shell has one too.", "Energies are from the valence-band top, and states are counted down to −17 eV. A shell may have gaps between its marks, so its centre is a mean and needn't be a level. Weight in a distant band can pull a mark far out, and the centre too.", "The shares of the highest filled and the lowest empty state are means over any states that are degenerate with them. Those within 0.3 eV can differ, since a flatter band nearby can outweigh that state.", "The rest of the states lies in shells that aren't named, such as most elements' outer s, or in no orbital, as between the atoms. At the lowest empty state it is so large that the named shells are a poor description. Most metals' empty p shells aren't projected on, so their neighbours' counts and shares take in part of that weight.", "The empty d shell of Cs isn't projected on, so the other atoms' shares take in part of that weight.", "These states are calculated without spin–orbit coupling, which would split Cs 5p and Se 4p.", "The remaining notes are on the crystal's structure and ground state.", "The gap in r²SCAN+rVV10 is typically 20 to 30% too narrow, by our tests."], "structure": {"cell": {"a": 9.105, "b": 10.095, "c": 6.937, "beta": 97.73}, "sites": [["Cs", "2a", 0, 0, 0], ["Al", "2b", 0, 0.5824, 0.5], ["P", "4c", 0.2008, 0.2327, 0.575], ["Se", "2b", 0, 0.0947, 0.5], ["Se", "4c", 0.141, 0.4101, 0.726], ["Se", "4c", 0.156, 0.6063, 0.2229], ["Se", "4c", 0.1806, 0.7544, 0.6771]], "relaxed_in": "r²SCAN+rVV10", "starting_structure": "a calculated one from the Open Quantum Materials Database"}, "values": {"filled_shells": {"Cs 5p": {"electrons_per_atom": 6.0, "centre_eV": -7.71, "lower_mark_eV": -7.8, "upper_mark_eV": -7.5}, "Al 3p": {"electrons_per_atom": 1.8, "centre_eV": null, "lower_mark_eV": null, "upper_mark_eV": -1.8}, "P 3p": {"electrons_per_atom": 3.0, "centre_eV": null, "lower_mark_eV": null, "upper_mark_eV": -3.3}, "Se 4p": {"electrons_per_atom": 4.4, "centre_eV": -2.18, "lower_mark_eV": -5.9, "upper_mark_eV": -0.3}}, "shares_within_0.3_eV_of_the_valence_band_top_percent": {"Se 4p": 96, "P 3p": 1, "the rest": 3}, "shares_within_0.3_eV_of_the_conduction_band_bottom_percent": {"Se 4p": 57, "P 3p": 8, "Al 3p": 1, "the rest": 34}, "shares_of_the_highest_filled_state_percent": {"Se 4p": 97, "the rest": 3}, "shares_of_the_lowest_empty_state_percent": {"Se 4p": 58, "P 3p": 2, "the rest": 40}}, "ground_state": {"method": "r²SCAN+rVV10", "program": "our DFT code", "energy_above_hull_meV_per_atom": 0, "magnetic_order": "none"}, "notes_on_the_results": {"notes": ["Part of Al 3p lies far down, among the s bands, which pull its lower mark down to −13.9 eV, and can pull its centre too, which comes out at −6.17 eV, so neither is given as a value.", "Part of P 3p lies far down, among the s bands, which pull its lower mark down to −13.0 eV, and can pull its centre too, which comes out at −6.40 eV, so neither is given as a value.", "The highest energy at which Cs 5p holds most of the states is −7.54 eV, and the next band begins 1.80 eV above that."]}, "run_times": {"this_property": ["Our DFT code, r²SCAN+rVV10 single point with density of states (11 atoms, 4×4×4 k-mesh, 648-point k-mesh for the density of states): 45 s on 16 vCPUs (AMD EPYC)."]}}